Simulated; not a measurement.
{"formula": "Pd2PbBi", "space_group": "Cm", "property": "plasma frequency and Fermi velocity", "method": {"name": "r²SCAN", "program": "The DFT code and BoltzTraP2 26.3.1", "known_error": "In our tests on 28 metals, its plasma frequencies missed the measured ones by 13% in the median and were mostly too high, most of all in the magnets Fe and FeSn, at 1.7 and 2.6 times the measured."}, "notes": ["BoltzTraP2 interpolated the bands from 2741 irreducible k-points. The sums over the Fermi surface are at 300 K, without spin–orbit coupling. The plasma frequency is Drude's, unscreened. All electrons are taken to have one mean free path λ, which isn't calculated. Correlations that make electrons heavier are left out."], "caution": "The crystal's structure or ground state is in some doubt; see the notes after the results.", "values": {"plasma_frequency_eV": 4.05, "rms_fermi_velocity_1e5_m_per_s": 6.23, "resistivity_times_mean_free_path_1e-16_ohm_m2": 20.0, "lowest_plasma_frequency_eV": 3.37, "highest_plasma_frequency_eV": 4.51, "resistivity_times_mean_free_path_along_best_axis_1e-16_ohm_m2": 17.1, "resistivity_times_mean_free_path_along_worst_axis_1e-16_ohm_m2": 27.0}, "structure": {"cell": {"a": 7.271, "b": 8.727, "c": 5.625, "beta": 108.38}, "sites": [["Pd", "2a", 0, 0, 0], ["Pd", "2a", 0.4081, 0, 0.9884], ["Pd", "4b", 0.0466, 0.2566, 0.3382], ["Pb", "2a", 0.3189, 0, 0.4573], ["Pb", "2a", 0.8335, 0, 0.455], ["Bi", "4b", 0.1814, 0.2751, 0.8926]], "relaxed_in": "r²SCAN", "starting_structure": "a calculated one from the Materials Project"}, "ground_state": {"method": "r²SCAN", "program": "dft", "energy_above_hull_meV_per_atom": 15, "magnetic_order": "none"}, "notes_on_the_results": {"notes": ["The plasma frequency is 4.51 eV along b, 4.17 at 13° from a and 3.37 at 13° from the normal to the ab plane, with a root mean square of 4.05. On their own k-mesh, these sums have 0.34 states per eV and atom at the Fermi level.", "The resistivity times λ is 17.1 × 10⁻¹⁶ Ω m² along b, 18.5 at 9° from a and 27.0 at 9° from the normal to the ab plane, with a harmonic mean of 20.0.", "The remaining notes are on the crystal's structure and ground state.", "The crystal lies 15 meV per atom above another structure of this formula, one built by analogy with a form of Pd₂SnBi, in space group Pmmn."]}, "run_times": {"this_property": ["r²SCAN single point with band energies, 8 runs (8 atoms, 270 k-points): from 14 s (bands at 140 k-points) to 61 s (bands at 1,370 k-points) on 16 vCPUs (AMD EPYC), summing to 4.6 min.", "BoltzTraP2, band interpolation and Boltzmann transport, 4 runs (8 atoms, 4 bands): from 4 s (140 irreducible k-points) to 32 s (2,741 irreducible k-points) on 4 vCPUs (Intel Xeon), summing to 47 s.", "Together these used 76 vCPU-minutes."]}}